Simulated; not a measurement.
{"material": "amorphous SiO₂/largely crystalline HfO₂ with an oxide layer of 50% Nb and 50% Ta", "family": "dipole layers between amorphous silica and largely crystalline hafnia", "design": {"dopant": "Nb", "codopant": "Ta", "share": 50}, "added_cations_1e14_per_cm2": {"Nb": 3.63, "Ta": 3.63}, "method": "Learned potentials made this structure. NEP89 quenched the two films, and PET-MAD relaxed them, and then, with every mass set to 25 u, melted the middle of the stack at 5000 K, held it at 3200 K for 4.5 ps, cooled it to 1400 K in 9 ps and then to 100 K, and relaxed it. r²SCAN at 500 eV (PAW, Γ point, dipole correction) then relaxed it for up to 12 steps, towards 0.12 eV/Å. Atoms tagged 0 stayed where the potentials put them, and those tagged 2 moved as one body. The undoped stacks' and crystalline oxides' values were calculated beforehand in the DFT code, with the same PAW files. A threshold shift is the vacuum step of a blank, which is the same stack with a layer of HfO₂, less this stack's.", "check_against_measurements": "This method missed its check: for six elements, differences between mean shifts were 0.32 V off, where 0.25 was allowed and predicting no change gives 0.44. That supports a large change's direction, and not its size. The other quantities are unchecked. No measured shift was compared for Nb.", "limits": "There is no silicon channel, gate metal or fixed charge, and the layer was put at the interface by hand. The potentials have no explicit long-range electrostatics. PET-MAD's energies favour large dipoles more than r²SCAN's do, so it probably exaggerates differences between layers. The slab's free faces can set its gap. The melt's height is fixed by an assumed volume for each oxide, which the added thickness mostly repeats.", "note": "This is one small glass. Its step scatters from glass to glass by 0.6 to 1.2 V, depending on the layer, so only the mean of many is a prediction. A state's shares are as the DFT code divides it among the atoms, and another division would give other shares.", "zero_of_the_shifts": "The blank only adds HfO₂ to HfO₂, which should shift nothing, yet its vacuum step lies 0.26 ± 0.05 V from that of the stack with no layer, for an unknown cause. So the zero of these shifts is unsure by about that much, and those from the blank were mostly more negative than the measured ones. This layer's mean shift is negative from the blank and positive from the stack with no layer, so the calculation doesn't show which way it moves a threshold.", "threshold_shift_of_all_cells_V": {"mean": -0.201, "standard_error": 0.067, "cells": 128, "mean_from_the_stack_with_no_layer": 0.063}, "r2SCAN": {"vacuum_step_hafnia_less_silica_eV": -1.218, "slab_gap_eV": 3.186, "highest_filled_state_shares": {"O": 0.94, "Si": 0.02, "Hf": 0.02, "Nb": 0.0, "Ta": 0.02}, "lowest_empty_state_shares": {"O": 0.32, "Si": 0.01, "Hf": 0.01, "Nb": 0.52, "Ta": 0.15}, "threshold_shift_V": 0.163, "largest_force_left_eV_per_angstrom": 1.596, "dopants": {"Nb": {"effective_coordination_number": 4.34, "oxygen_bond_angstrom": 1.892, "share_of_its_oxygens_on_Si": 0.11, "share_of_its_oxygens_on_Hf": 0.56}, "Ta": {"effective_coordination_number": 5.3, "oxygen_bond_angstrom": 1.959, "share_of_its_oxygens_on_Si": 0.15, "share_of_its_oxygens_on_Hf": 0.6}}, "Si_O_Si_bridges": 43, "oxygens_on_one_Si": 10, "O_O_bonds": 0}, "structure_from_the_learned_potentials": {"cell_angstrom": [10.5, 10.5, 30.0], "elements": "O Si O O O Si Si Si Si O O Si O O Si O O Si O O O Si O O O O O Si Si Si O O O O O Si O Si O Si O O O Si Si O O O Si Si O O Si O Si O O O O O O Si O O Si O O O O O O Si Hf O O Hf O Hf O Hf O O Hf O Hf O O O O O Hf Hf Hf O O Hf O O O Hf O Hf O Hf O O O O Hf Hf Hf Hf O Hf O O O Hf O O O O O Hf O Hf O O O O Hf O O O O Hf O O O O O Hf O O O O Nb O O O O O O O Ta O Ta O Nb O O O O O Nb O O Ta O Ta O Nb", "tags": "0001011010000111101011011110001101000101110000011001111010000110010101112222112111222211111122212211222211112211122221122121221111122111212222111111111111111111111111111111", "positions_angstrom": [[9.705, 2.914, 5.425], [5.353, 4.503, 6.836], [2.316, 9.972, 5.949], [6.443, 3.667, 10.738], [0.91, 6.389, 7.765], [9.671, 6.736, 11.981], [6.413, 10.32, 15.724], [0.956, 6.766, 6.166], [2.141, 7.538, 12.757], [6.154, 0.969, 8.031], [7.594, 1.298, 5.863], [10.492, 2.656, 8.575], [0.578, 3.699, 7.479], [7.531, 8.993, 10.09], [6.115, 2.1, 11.09], [0.598, 7.467, 12.197], [1.93, 10.169, 10.4], [9.18, 1.547, 6.201], [4.537, 9.679, 10.08], [6.654, 5.392, 6.456], [10.385, 8.321, 15.707], [3.05, 8.976, 10.414], [1.204, 1.643, 8.953], [3.277, 1.051, 13.277], [8.611, 9.834, 12.473], [5.639, 2.057, 12.619], [9.521, 2.457, 12.299], [7.882, 5.614, 7.462], [3.874, 9.891, 6.486], [2.011, 6.292, 8.951], [2.176, 8.36, 14.13], [6.493, 6.328, 10.123], [5.508, 2.968, 6.318], [2.584, 5.958, 12.6], [10.183, 0.298, 5.852], [0.75, 9.684, 6.415], [4.953, 0.424, 5.783], [7.708, 7.408, 9.727], [9.308, 1.839, 7.8], [2.506, 4.626, 11.665], [9.77, 0.036, 10.138], [3.667, 3.638, 12.225], [0.666, 5.363, 5.343], [6.073, 1.426, 6.465], [3.725, 6.947, 6.648], [9.153, 5.271, 6.617], [5.13, 4.514, 8.457], [2.286, 5.086, 10.036], [10.163, 3.708, 11.459], [10.303, 4.247, 6.158], [4.221, 5.457, 6.191], [9.945, 3.432, 9.886], [0.75, 0.099, 9.408], [7.734, 5.796, 19.053], [6.348, 4.766, 9.571], [3.804, 10.355, 8.05], [1.212, 3.68, 11.857], [2.442, 7.147, 5.712], [4.506, 8.368, 6.411], [0.769, 9.697, 8.048], [0.193, 8.203, 5.949], [8.328, 10.215, 10.909], [7.336, 1.034, 10.824], [7.91, 7.113, 8.112], [4.909, 0.551, 9.0], [2.048, 7.71, 9.885], [7.689, 4.542, 8.683], [4.876, 1.75, 10.062], [3.37, 6.848, 8.245], [3.25, 8.459, 11.948], [9.087, 7.05, 10.506], [4.168, 2.42, 13.275], [0.819, 6.552, 24.219], [0.81, 2.55, 22.651], [0.818, 5.076, 22.835], [4.317, 1.298, 24.231], [9.521, 1.136, 20.883], [4.348, 2.143, 20.466], [2.568, 5.402, 24.651], [0.937, 2.091, 20.536], [2.638, 1.162, 20.539], [1.229, 5.714, 16.161], [6.066, 3.962, 23.125], [6.069, 0.15, 24.657], [0.815, 1.295, 24.23], [7.815, 10.329, 22.836], [0.185, 8.61, 18.673], [2.497, 3.625, 21.081], [6.046, 8.935, 20.976], [3.504, 0.494, 16.096], [7.826, 2.882, 16.854], [4.391, 2.153, 16.732], [7.817, 6.551, 24.221], [4.313, 7.799, 22.643], [0.817, 10.33, 22.829], [5.74, 4.979, 19.061], [2.565, 2.592, 24.605], [7.812, 2.552, 22.645], [9.375, 3.861, 20.985], [0.885, 7.686, 20.512], [6.069, 7.841, 24.599], [7.816, 1.3, 24.229], [4.318, 10.326, 22.842], [2.567, 3.96, 23.129], [9.724, 9.03, 20.987], [2.616, 3.268, 17.148], [6.209, 3.704, 20.76], [8.716, 2.1, 15.112], [6.066, 9.213, 23.127], [9.566, 9.216, 23.115], [3.542, 9.912, 14.438], [4.172, 7.645, 20.561], [0.94, 2.857, 14.561], [4.317, 6.546, 24.226], [2.56, 7.844, 24.596], [9.559, 2.596, 24.607], [7.812, 7.801, 22.636], [2.493, 4.894, 19.525], [0.736, 3.74, 19.274], [9.568, 5.407, 24.649], [4.316, 5.075, 22.836], [5.88, 6.433, 20.603], [9.567, 7.847, 24.586], [6.125, 10.18, 19.204], [4.313, 2.548, 22.646], [2.565, 9.212, 23.121], [7.956, 0.84, 18.834], [2.524, 6.35, 20.898], [0.402, 0.787, 18.883], [9.563, 6.44, 20.632], [7.647, 7.432, 20.534], [9.568, 0.152, 24.647], [6.067, 5.4, 24.649], [4.81, 1.2, 18.625], [6.161, 1.096, 20.745], [7.823, 2.341, 20.503], [2.562, 0.15, 24.65], [6.039, 3.608, 17.502], [7.816, 5.079, 22.834], [0.819, 7.801, 22.632], [6.064, 2.593, 24.6], [9.565, 3.964, 23.13], [4.515, 8.864, 18.96], [4.008, 6.252, 18.81], [10.066, 3.43, 16.914], [7.85, 4.667, 15.896], [7.781, 6.296, 16.729], [8.809, 7.34, 13.213], [4.352, 8.117, 15.476], [0.925, 6.17, 18.935], [2.513, 7.88, 17.309], [4.342, 2.904, 14.825], [9.606, 5.108, 12.034], [4.134, 3.728, 19.216], [0.704, 7.432, 17.122], [7.85, 8.828, 19.116], [9.63, 4.975, 19.36], [2.494, 8.86, 20.964], [9.102, 8.936, 14.251], [6.416, 1.367, 16.308], [5.526, 10.139, 14.417], [8.412, 3.414, 18.781], [9.534, 6.266, 17.511], [7.95, 7.546, 15.504], [1.143, 3.854, 16.188], [7.955, 10.004, 15.255], [5.936, 6.524, 17.351], [4.496, 7.873, 17.235], [5.968, 9.428, 17.06], [10.042, 1.743, 13.966], [10.444, 10.446, 14.169], [9.516, 10.242, 19.425]]}, "structure_after_r2SCAN": {"cell_angstrom": [10.5, 10.5, 30.0], "elements": "O Si O O O Si Si Si Si O O Si O O Si O O Si O O O Si O O O O O Si Si Si O O O O O Si O Si O Si O O O Si Si O O O Si Si O O Si O Si O O O O O O Si O O Si O O O O O O Si Hf O O Hf O Hf O Hf O O Hf O Hf O O O O O Hf Hf Hf O O Hf O O O Hf O Hf O Hf O O O O Hf Hf Hf Hf O Hf O O O Hf O O O O O Hf O Hf O O O O Hf O O O O Hf O O O O O Hf O O O O Nb O O O O O O O Ta O Ta O Nb O O O O O Nb O O Ta O Ta O Nb", "tags": "0001011010000111101011011110001101000101110000011001111010000110010101112222112111222211111122212211222211112211122221122121221111122111212222111111111111111111111111111111", "positions_angstrom": [[9.705, 2.914, 5.425], [5.353, 4.503, 6.836], [2.316, 9.972, 5.949], [6.377, 3.686, 10.745], [0.91, 6.389, 7.765], [9.569, 6.59, 11.811], [5.998, 9.885, 15.505], [0.956, 6.766, 6.166], [2.026, 7.34, 12.599], [6.154, 0.969, 8.031], [7.594, 1.298, 5.863], [10.492, 2.656, 8.575], [0.578, 3.699, 7.479], [7.557, 8.97, 10.148], [6.007, 2.126, 11.034], [0.579, 7.016, 11.949], [1.874, 10.141, 10.409], [9.18, 1.547, 6.201], [4.517, 9.692, 10.108], [6.654, 5.392, 6.456], [9.96, 7.738, 15.553], [3.034, 8.988, 10.441], [1.204, 1.643, 8.953], [3.144, 0.79, 12.936], [8.56, 10.209, 12.429], [5.492, 1.985, 12.542], [9.321, 2.372, 11.984], [7.882, 5.614, 7.462], [3.874, 9.891, 6.486], [2.011, 6.292, 8.951], [1.734, 8.174, 13.929], [6.477, 6.34, 10.113], [5.508, 2.968, 6.318], [2.708, 5.874, 12.466], [10.183, 0.298, 5.852], [0.75, 9.684, 6.415], [4.953, 0.424, 5.783], [7.698, 7.398, 9.704], [9.308, 1.839, 7.8], [2.39, 4.552, 11.584], [9.723, 0.074, 10.068], [3.438, 3.426, 12.051], [0.666, 5.363, 5.343], [6.073, 1.426, 6.465], [3.725, 6.947, 6.648], [9.153, 5.271, 6.617], [5.13, 4.514, 8.457], [2.209, 5.027, 9.97], [10.009, 3.704, 11.41], [10.303, 4.247, 6.158], [4.221, 5.457, 6.191], [9.965, 3.522, 9.816], [0.732, 0.108, 9.389], [7.172, 5.225, 18.696], [6.341, 4.776, 9.566], [3.804, 10.355, 8.05], [1.004, 3.846, 11.93], [2.442, 7.147, 5.712], [4.506, 8.368, 6.411], [0.769, 9.697, 8.048], [0.193, 8.203, 5.949], [8.265, 10.313, 10.805], [7.197, 1.051, 10.659], [7.91, 7.113, 8.112], [4.909, 0.551, 9.0], [2.092, 7.685, 9.919], [7.689, 4.542, 8.683], [4.782, 1.793, 9.991], [3.37, 6.848, 8.245], [3.168, 8.446, 11.994], [9.113, 6.945, 10.326], [3.935, 2.204, 13.08], [0.25, 5.947, 23.85], [0.241, 1.945, 22.282], [0.249, 4.47, 22.466], [3.748, 0.693, 23.863], [8.974, 0.516, 20.545], [3.784, 1.556, 20.114], [1.999, 4.796, 24.282], [0.369, 1.48, 20.165], [2.071, 0.56, 20.178], [0.723, 5.128, 15.786], [5.497, 3.356, 22.756], [5.499, -0.456, 24.289], [0.246, 0.69, 23.862], [7.245, 9.723, 22.468], [-0.298, 7.994, 18.373], [1.975, 3.013, 20.699], [5.501, 8.337, 20.614], [3.18, 0.103, 15.725], [7.301, 2.464, 16.399], [3.892, 1.766, 16.506], [7.248, 5.946, 23.853], [3.744, 7.194, 22.275], [0.248, 9.725, 22.461], [5.199, 4.419, 18.722], [1.996, 1.986, 24.237], [7.243, 1.946, 22.277], [8.803, 3.24, 20.62], [0.34, 7.065, 20.179], [5.5, 7.236, 24.23], [7.247, 0.694, 23.861], [3.748, 9.721, 22.474], [1.998, 3.354, 22.761], [9.138, 8.404, 20.632], [1.986, 2.683, 16.817], [5.631, 3.104, 20.388], [8.03, 1.75, 14.58], [5.497, 8.608, 22.758], [8.997, 8.61, 22.747], [3.283, 9.602, 14.044], [3.62, 7.033, 20.184], [0.317, 2.228, 14.215], [3.748, 5.941, 23.858], [1.991, 7.239, 24.228], [8.99, 1.99, 24.239], [7.243, 7.196, 22.268], [1.961, 4.259, 19.143], [0.177, 3.134, 18.919], [8.999, 4.801, 24.28], [3.747, 4.47, 22.467], [5.334, 5.847, 20.275], [8.998, 7.241, 24.218], [5.575, 9.599, 18.896], [3.744, 1.942, 22.277], [1.996, 8.607, 22.753], [7.396, 0.213, 18.566], [1.98, 5.729, 20.525], [-0.175, 0.194, 18.511], [9.023, 5.815, 20.251], [7.114, 6.833, 20.168], [8.999, -0.454, 24.278], [5.498, 4.794, 24.281], [4.291, 0.631, 18.312], [5.588, 0.504, 20.447], [7.257, 1.727, 20.146], [1.993, -0.456, 24.281], [5.529, 3.169, 17.125], [7.247, 4.473, 22.465], [0.25, 7.195, 22.264], [5.494, 1.987, 24.232], [8.996, 3.358, 22.762], [3.973, 8.279, 18.602], [3.481, 5.637, 18.474], [9.46, 2.912, 16.531], [7.27, 4.261, 15.476], [7.276, 5.842, 16.375], [8.741, 7.441, 12.885], [3.938, 7.705, 15.092], [0.417, 5.555, 18.584], [2.064, 7.265, 16.942], [3.937, 2.624, 14.65], [9.277, 5.021, 11.965], [3.591, 3.09, 18.771], [0.3, 6.726, 16.895], [7.319, 8.196, 18.728], [9.053, 4.347, 18.982], [1.936, 8.247, 20.598], [8.872, 8.644, 14.348], [5.915, 0.924, 16.058], [5.293, 9.679, 14.096], [7.835, 2.813, 18.416], [9.007, 5.653, 17.188], [7.489, 7.113, 15.167], [0.565, 3.246, 15.776], [7.614, 9.636, 15.32], [5.417, 6.014, 16.984], [4.042, 7.372, 16.834], [5.469, 8.946, 16.767], [9.328, 1.175, 13.506], [10.072, 10.079, 14.396], [8.968, 9.629, 19.083]]}, "run_times": ["melt and quench of 2 cells with the learned potential PET-MAD, 64 runs (172 atoms): 2,566 to 5,999 s each on 4 vCPUs (AMD EPYC, Intel Xeon).", "r²SCAN relaxation, 128 runs (172 atoms): 135 to 1,030 s each on 16 vCPUs (AMD EPYC, Intel Xeon).", "HSE06 single point, 4 runs (172 atoms): 442 to 1,088 s each on 16 vCPUs (AMD EPYC, Intel Xeon)."]}